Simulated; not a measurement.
{"formula": "Y6Co2Pd", "space_group": "Immm", "property": "a calculation that gave no result", "of": {"calculation": "a calculation of field gradients", "settings": {"element": "Co", "spin_orbit": false}}, "method": {"name": "a calculation of field gradients, for the crystal as relaxed in r²SCAN", "program": "dft"}, "notes": ["The remaining notes are on the crystal's structure and ground state.", "r²SCAN puts the magnetic metals Cr, Fe and Co too low in energy beside many of their compounds, so one that has been made can seem unstable, most of all where that element is among its competing phases.", "r²SCAN can give a metal moments that are too large, or that the real one lacks, and can choose the wrong order."], "caution": "The crystal's structure or ground state is in some doubt; see the notes after the results.", "structure": {"cell": {"a": 9.519, "b": 9.454, "c": 9.746}, "sites": [["Y", "8l", 0, 0.1799, 0.1711], ["Y", "8m", 0.3135, 0, 0.2504], ["Y", "8n", 0.3229, 0.2695, 0], ["Co", "4e", 0.1683, 0, 0], ["Co", "4i", 0, 0, 0.3908], ["Pd", "2b", 0, 0.5, 0.5], ["Pd", "2d", 0.5, 0, 0.5]], "relaxed_in": "r²SCAN", "starting_structure": "a calculated one from the Alexandria database"}, "ground_state": {"method": "r²SCAN", "program": "dft", "energy_above_hull_meV_per_atom": 44, "magnetic_order": "ferrimagnetic", "kind_of_order_is_decided_in_this_method": false}, "notes_on_the_results": {"notes": ["The electrons settled in another state when they were calculated again.", "The remaining notes are on the crystal's structure and ground state.", "The magnetic order is undecided, since the lowest states are too close to rank with confidence."]}, "run_times": {"this_calculation": ["r²SCAN single point with electric field gradients (18 atoms, 500 k-points, spin-polarised): 26 min on 32 vCPUs (Intel Xeon).", "r²SCAN single point with electric field gradients, 2 runs (18 atoms, 500 k-points, spin-polarised): 16 min each on 16 vCPUs (Intel Xeon).", "Together these used 22 vCPU-hours."]}}